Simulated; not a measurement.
{"formula": "Nb2Ir2InSb", "space_group": "I-42d", "property": "second-order optical susceptibility", "method": {"name": "r²SCAN perturbation theory to third order, for the electrons at low frequency with the ions held", "program": "The DFT code, with our own scripts for the figures over directions", "known_error": "The error of these figures isn't known, since our tests against measurement counted no such run."}, "notes": ["The response has local fields but no excitons, and keeps r²SCAN's own gap, which is about 0.5 eV on its k-mesh, though a mesh can miss the band edges.", "A direction in square brackets is a lattice vector's.", "The values leave out spin–orbit coupling.", "The remaining notes are on the crystal's structure and ground state.", "In an intermetallic compound, boride, carbide or silicide of a transition metal, the gap in r²SCAN can be too wide as well as too narrow."], "caution": "Some of these results are doubtful; see the notes after them.", "values": {"powder_d_pm_per_V": null, "largest_d_with_pump_and_harmonic_polarised_alike_pm_per_V": null}, "structure": {"cell": {"a": 6.198, "c": 12.418}, "sites": [["Nb", "8c", 0, 0, 0.2465], ["Ir", "8d", 0.2589, 0.25, 0.125], ["In", "4a", 0, 0, 0], ["Sb", "4b", 0, 0, 0.5]], "relaxed_in": "r²SCAN", "starting_structure": "a calculated one from the Open Quantum Materials Database"}, "ground_state": {"method": "r²SCAN", "program": "dft", "energy_above_hull_meV_per_atom": 0, "magnetic_order": "none"}, "notes_on_the_results": {"notes": ["This run failed a check, so its figures are only in these notes, as calculated, and aren't given as values. In r²SCAN the least direct gap is only 0.54 eV, under our limit of 0.7 eV, below which a response of third order depends strongly on the gap, and may not be converged.", "d = χ⁽²⁾/2 in pm/V, with x, y and z along a, b and c: d₁₄ = −208, and symmetry gives the rest.", "Kurtz and Perry's root mean square over orientations, as for a powder, is 176 pm/V. With the pump and its harmonic polarised alike, d reaches 241 pm/V, along [221].", "The electrons' refractive index at low frequency is 4.527 for light polarised across c and 4.488 along it. Miller's ratio, the powder's d over the cube of the mean susceptibility of 19.4, is 0.024 pm/V. The run bounds its own numerical error at 0.56 pm/V in an entry of d."]}, "run_times": {"this_property": ["r²SCAN DFPT Raman tensors and χ⁽²⁾ with their ground state (12 atoms, 4×4×4 k-mesh, 7×7×7 k-mesh for the density and further k-points of its own for the field's response): 6.2 min on 16 vCPUs (AMD EPYC)."]}}